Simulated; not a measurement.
{"formula": "WMnFeGa", "space_group": "F-43m", "property": "magnetic ground state among collinear orders", "method": {"name": "r²SCAN", "program": "dft", "known_error": "On metals of V to Ni other than oxides and halides in our tests, it told rightly whether a magnet has a net moment or is an antiferromagnet in 82 of 96, made strong magnets' net moments 14% too large on average, and gave moments to 13 of 22 that have no magnetic order. Its competing phases and elements may have used any of our builds. Put on one zero, their energies agreed within 0.13 meV per atom in nine of ten, but about one magnetic run in fifty ended in another state."}, "notes": ["The moments are spins alone, and a site's is that within a sphere whose radius is about 0.4 of its atom's shortest bond.", "The values with spin–orbit coupling rest on a further run, with no atom moved and the spins started along c. All the others leave it out.", "r²SCAN puts the magnetic metals Cr, Fe and Co too low in energy beside many of their compounds, so one that has been made can seem unstable, most of all where that element is among its competing phases.", "Plain r²SCAN's moments in the antiferromagnetic metals that we tested were about right where the measured ones are large, but 1 to 2 μB too high where those are about 2 μB or less. Plain r²SCAN also gives moments, small or large, to many metals that have no magnetic order."], "caution": "Some of these results are doubtful; see the notes after them.", "values": {"magnetic_order": "antiferromagnetic", "kind_of_order_is_decided_in_this_method": true, "net_moment_μB_per_formula_unit": 0.0, "site_moments_μB": {"Mn": [2.55, -2.55], "Fe": [2.4, -2.4]}, "with_spin_orbit": {"sizes_of_spin_moments_μB": {"Mn": 2.53, "Fe": 2.4}}, "without_it_on_the_same_k_points": {"sizes_of_spin_moments_μB": {"Mn": 2.54, "Fe": 2.41}}, "list_of_orders": [{"order": "the ground state's order (spins opposed in 1/3 of the Fe–Mn pairs at 3.00 Å and 2/3 of the Mn–Mn pairs at 4.25 Å)", "energy_meV_per_magnetic_atom": -176}, {"order": "spins opposed in half of the Fe–Mn pairs at 3.00 Å and half of the Mn–Mn pairs at 4.25 Å", "energy_meV_per_magnetic_atom": -58}, {"order": "spins opposed in 1/4 of the Fe–Mn pairs at 3.00 Å and half of the Mn–Mn pairs at 4.25 Å", "energy_meV_per_magnetic_atom": -23}, {"order": "parallel spins on Mn and Fe with W opposed", "energy_meV_per_magnetic_atom": 0}, {"order": "Fe opposed to Mn (spins opposed in all of the Fe–Mn pairs at 3.00 Å and none of the Mn–Mn pairs at 4.25 Å) (1.3 μB on Mn and 1.2 μB on Fe)", "energy_meV_per_magnetic_atom": 76}]}, "structure": {"cell": {"a": 5.966}, "sites": [["W", "4a", 0, 0, 0], ["Mn", "4c", 0.25, 0.25, 0.25], ["Fe", "4d", 0.75, 0.75, 0.75], ["Ga", "4b", 0.5, 0.5, 0.5]], "relaxed_in": "r²SCAN", "starting_structure": "a calculated one from the Open Quantum Materials Database"}, "ground_state": {"method": "r²SCAN", "program": "dft", "energy_above_hull_meV_per_atom": 156}, "notes_on_the_results": {"notes": ["By their coarse meshes of k-points, the list's energies can be several meV off.", "Spins are opposed in 1/3 of the Fe–Mn pairs at 2.98 Å and in 2/3 of the Fe–Fe pairs at 4.22 Å. The spins form alternating (100) layers, 3.0 Å apart.", "This is the lowest state found from nine collinear starts. The list's distances and energies, per Mn or Fe atom, are from rougher runs with fewer k-points, on the structure relaxed from parallel spins. With the two compared states relaxed and with the full k-points, this state lies 183 meV per Mn or Fe atom below the state whose large Mn and Fe spins are parallel. The list leaves out further states, from −18.8 up.", "In its magnetic order, a distortion strains the crystal by up to 0.5%, which is averaged out in the structure that is given."]}}